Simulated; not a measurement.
{"formula": "AuSn", "space_group": "P6_3/mmc", "property": "surface energy and work function", "of": {"face": "(0 0 0 1)", "terminations": ["Sn, with Au at 1.40 Å beneath it as cut", "Au, with Sn at 1.40 Å beneath it as cut"]}, "method": {"name": "r²SCAN on a slab", "program": "dft", "known_error": "In our r²SCAN tests, work functions were 0.2 eV too low on average and up to 0.7 (37 faces of 16 crystals), and five elements' mean surface energies within 21% of measurement; compounds' are untested."}, "notes": ["The surface stress is rough: in our test on one face of a metal, it went from 0.8 to 1.9 N/m with the mesh and the thickness.", "The cut breaks 18.3 Au–Sn (2.88 Å) and 6.1 Au–Au (2.80 Å) bonds per nm², for the two new faces together.", "The slab's two sides differ, so its energy and stress are their means, and any pair of numbers is in the order of the terminations.", "The slab is bare and stoichiometric. A learned potential (PET-OMat) chose its cut and starting positions, from which r²SCAN relaxed it, with its middle held. A reconstruction may have been missed, and no other thickness was tried.", "The values leave out spin–orbit coupling."], "values": {"mean_surface_energy_J_per_m2": 0.92, "work_function_eV": [4.35, 4.66], "mean_tensile_surface_stress_averaged_over_directions_N_per_m": 1.4, "outer_atoms_move_out_from_slab_middle_A": [{"Sn": -0.11}, {"Au": -0.06}]}, "structure": {"cell": {"a": 4.355, "c": 5.602}, "sites": [["Au", "2a", 0, 0, 0], ["Sn", "2c", "1/3", "2/3", 0.25]], "relaxed_in": "r²SCAN", "starting_structure": "a measured one from the Crystallography Open Database", "slab": {"atoms": 12, "thickness_A": 16.8, "surface_cell": {"a": 4.36, "b": 4.36, "gamma": 120.0}}}, "ground_state": {"method": "r²SCAN", "program": "dft", "energy_above_hull_meV_per_atom": 0, "magnetic_order": "none"}, "notes_on_the_results": {"notes": ["Another cut of this face gives 0.84 J/m²."]}, "run_times": {"this_property": ["The learned potential PET-OMat, first guess at the structure, which DFT may not use (4 atoms): 8 s on 4 vCPUs (Intel Xeon).", "The learned potential PET-OMat, screening and relaxations of candidate slabs, 3 runs (at most 112 atoms): from 33 s (1 face) to 2.3 min (13 faces) on 16 vCPUs, summing to 3.5 min.", "r²SCAN relaxation in a fixed cell, 5 runs (cell with vacuum): from 25 s (12 atoms, 81 k-points, 5 steps) to 30 min (40 atoms, 30 k-points, 8 steps) on 16 vCPUs, summing to 39 min.", "r²SCAN single point, 6 runs: from 15 s (8 atoms, 1,248 k-points) to 2.5 min (40 atoms, 56 k-points, cell with vacuum) on 16 vCPUs (AMD EPYC), summing to 5.9 min.", "r²SCAN single point, 4 runs: from 12 s (4 atoms, 2,028 k-points) to 63 s (4 atoms, 2,184 k-points) on 4 vCPUs (AMD EPYC), summing to 2.7 min.", "Together these used 13 vCPU-hours.", "These runs were for 5 cuts of its faces together."]}}